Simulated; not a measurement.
{"formula": "Sr3TaO6", "space_group": "P2_1/c", "property": "shifts of the vibrations at Γ with pressure", "method": {"name": "harmonic modes at Γ, from force constants by displacements in r²SCAN, in cells with 2% less and more volume, with the shape and atoms relaxed, in the same magnetic order", "program": "The DFT code, with our own scripts for the modes and their slopes", "known_error": "In our only test on a metal, Sb, the slope was nearly twice the measured one, while in 14 insulators without moments, half of 62 measured slopes, all under 10 cm⁻¹ per GPa, were met within 0.4."}, "notes": ["A Grüneisen parameter is −d ln ν/d ln V, and a slope is that times the frequency over the bulk modulus, both at zero pressure and 0 K.", "A line whose frequency is imaginary or zero is given no shift.", "In our tests, two codes' Grüneisen parameters differed by up to 0.15 for lines above 170 cm⁻¹, and mostly by up to 0.4 for those from 90 to 150, and none under 90 was compared. For a line near 90 cm⁻¹ that pressure softens fast, they were −5.9 and −4.4.", "The cell's angles change too, so the axes' changes needn't add up to the volume's.", "A negative frequency is an imaginary one.", "The k-points can move a metal's low modes far: in our tests a denser mesh raised one by half in one metal, and made a large imaginary one real in another.", "The values leave out spin–orbit coupling.", "The remaining notes are on the crystal's structure and ground state.", "r²SCAN can give a metal moments that are too large, or that the real one lacks, and can choose the wrong order."], "caution": "Some of these results are doubtful; see the notes after them.", "values": {"highest_mode_slope_cm-1_per_GPa": null, "highest_mode_gruneisen_parameter": null, "least_gruneisen_parameter_of_modes_from_50_cm-1": null, "modes": [{"frequency_cm-1": -160, "symmetry": "Au", "allowed_in": "infrared", "gruneisen_parameter": null, "slope_cm-1_per_GPa": null, "kinetic_energy_and_motion": "Ta 46%, O 43%; bends TaO₆ groups"}, {"frequency_cm-1": -142, "symmetry": "Bu", "allowed_in": "infrared", "gruneisen_parameter": null, "slope_cm-1_per_GPa": null, "kinetic_energy_and_motion": "Ta 57%, O 33%; bends TaO₆ groups"}, {"frequency_cm-1": -105, "symmetry": "Bu", "allowed_in": "infrared", "gruneisen_parameter": null, "slope_cm-1_per_GPa": null, "kinetic_energy_and_motion": "Ta 44%, O 41%, Sr 15%; bends TaO₆ groups"}, {"frequency_cm-1": -100, "symmetry": "Au", "allowed_in": "infrared", "gruneisen_parameter": null, "slope_cm-1_per_GPa": null, "kinetic_energy_and_motion": "Ta 66%, O 28%; bends TaO₆ groups"}, {"frequency_cm-1": 72, "symmetry": "Au", "allowed_in": "infrared", "gruneisen_parameter": null, "slope_cm-1_per_GPa": null, "kinetic_energy_and_motion": "Ta 41%, Sr 38%, O 21%; shifts TaO₆ groups"}, {"frequency_cm-1": 81, "symmetry": "Bu", "allowed_in": "infrared", "gruneisen_parameter": null, "slope_cm-1_per_GPa": null, "kinetic_energy_and_motion": "Sr 52%, O 38%"}, {"frequency_cm-1": 84, "symmetry": "Ag", "allowed_in": "Raman", "gruneisen_parameter": null, "slope_cm-1_per_GPa": null, "kinetic_energy_and_motion": "Sr 75%, O 25%"}, {"frequency_cm-1": 87, "symmetry": "Au", "allowed_in": "infrared", "gruneisen_parameter": null, "slope_cm-1_per_GPa": null, "kinetic_energy_and_motion": "Sr 86%"}, {"frequency_cm-1": 94, "symmetry": "Bg", "allowed_in": "Raman", "gruneisen_parameter": null, "slope_cm-1_per_GPa": null, "kinetic_energy_and_motion": "Sr 79%, O 21%"}, {"frequency_cm-1": 97, "symmetry": "Bu", "allowed_in": "infrared", "gruneisen_parameter": null, "slope_cm-1_per_GPa": null, "kinetic_energy_and_motion": "Ta 46%, Sr 39%, O 15%"}, {"frequency_cm-1": 104, "symmetry": "Au", "allowed_in": "infrared", "gruneisen_parameter": null, "slope_cm-1_per_GPa": null, "kinetic_energy_and_motion": "Sr 69%, Ta 18%"}, {"frequency_cm-1": 112, "symmetry": "Ag", "allowed_in": "Raman", "gruneisen_parameter": null, "slope_cm-1_per_GPa": null, "kinetic_energy_and_motion": "Sr 71%, O 29%"}, {"frequency_cm-1": 115, "symmetry": "Bu", "allowed_in": "infrared", "gruneisen_parameter": null, "slope_cm-1_per_GPa": null, "kinetic_energy_and_motion": "Sr 83%"}, {"frequency_cm-1": 123, "symmetry": "Au", "allowed_in": "infrared", "gruneisen_parameter": null, "slope_cm-1_per_GPa": null, "kinetic_energy_and_motion": "Sr 86%"}, {"frequency_cm-1": 123, "symmetry": "Bg", "allowed_in": "Raman", "gruneisen_parameter": null, "slope_cm-1_per_GPa": null, "kinetic_energy_and_motion": "Sr 94%"}, {"frequency_cm-1": 128, "symmetry": "Ag", "allowed_in": "Raman", "gruneisen_parameter": null, "slope_cm-1_per_GPa": null, "kinetic_energy_and_motion": "Sr 90%"}, {"frequency_cm-1": 144, "symmetry": "Bg", "allowed_in": "Raman", "gruneisen_parameter": null, "slope_cm-1_per_GPa": null, "kinetic_energy_and_motion": "Sr 83%, O 17%"}, {"frequency_cm-1": 148, "symmetry": "Bu", "allowed_in": "infrared", "gruneisen_parameter": null, "slope_cm-1_per_GPa": null, "kinetic_energy_and_motion": "Sr 71%, Ta 15%"}, {"frequency_cm-1": 149, "symmetry": "Au", "allowed_in": "infrared", "gruneisen_parameter": null, "slope_cm-1_per_GPa": null, "kinetic_energy_and_motion": "Sr 55%, O 23%, Ta 22%"}, {"frequency_cm-1": 166, "symmetry": "Bg", "allowed_in": "Raman", "gruneisen_parameter": null, "slope_cm-1_per_GPa": null, "kinetic_energy_and_motion": "O 76%, Sr 24%; turns TaO₆ groups"}, {"frequency_cm-1": 167, "symmetry": "Au", "allowed_in": "infrared", "gruneisen_parameter": null, "slope_cm-1_per_GPa": null, "kinetic_energy_and_motion": "O 66%, Sr 17%, Ta 17%; bends TaO₆ groups"}, {"frequency_cm-1": 178, "symmetry": "Bu", "allowed_in": "infrared", "gruneisen_parameter": null, "slope_cm-1_per_GPa": null, "kinetic_energy_and_motion": "Sr 62%, O 34%"}, {"frequency_cm-1": 181, "symmetry": "Bu", "allowed_in": "infrared", "gruneisen_parameter": null, "slope_cm-1_per_GPa": null, "kinetic_energy_and_motion": "Sr 58%, O 22%, Ta 20%"}, {"frequency_cm-1": 187, "symmetry": "Au", "allowed_in": "infrared", "gruneisen_parameter": null, "slope_cm-1_per_GPa": null, "kinetic_energy_and_motion": "O 56%, Sr 38%"}, {"frequency_cm-1": 187, "symmetry": "Ag", "allowed_in": "Raman", "gruneisen_parameter": null, "slope_cm-1_per_GPa": null, "kinetic_energy_and_motion": "O 59%, Sr 41%; turns TaO₆ groups"}, {"frequency_cm-1": 193, "symmetry": "Au", "allowed_in": "infrared", "gruneisen_parameter": null, "slope_cm-1_per_GPa": null, "kinetic_energy_and_motion": "Sr 67%, O 20%"}, {"frequency_cm-1": 195, "symmetry": "Bu", "allowed_in": "infrared", "gruneisen_parameter": null, "slope_cm-1_per_GPa": null, "kinetic_energy_and_motion": "Sr 82%"}, {"frequency_cm-1": 195, "symmetry": "Bg", "allowed_in": "Raman", "gruneisen_parameter": null, "slope_cm-1_per_GPa": null, "kinetic_energy_and_motion": "O 91%; turns TaO₆ groups"}, {"frequency_cm-1": 204, "symmetry": "Ag", "allowed_in": "Raman", "gruneisen_parameter": null, "slope_cm-1_per_GPa": null, "kinetic_energy_and_motion": "O 83%, Sr 17%; turns TaO₆ groups"}, {"frequency_cm-1": 205, "symmetry": "Au", "allowed_in": "infrared", "gruneisen_parameter": null, "slope_cm-1_per_GPa": null, "kinetic_energy_and_motion": "Sr 60%, O 34%"}, {"frequency_cm-1": 221, "symmetry": "Bu", "allowed_in": "infrared", "gruneisen_parameter": null, "slope_cm-1_per_GPa": null, "kinetic_energy_and_motion": "O 81%; bends TaO₆ groups"}, {"frequency_cm-1": 241, "symmetry": "Bg", "allowed_in": "Raman", "gruneisen_parameter": null, "slope_cm-1_per_GPa": null, "kinetic_energy_and_motion": "O 92%; turns TaO₆ groups"}, {"frequency_cm-1": 250, "symmetry": "Au", "allowed_in": "infrared", "gruneisen_parameter": null, "slope_cm-1_per_GPa": null, "kinetic_energy_and_motion": "O 84%; bends TaO₆ groups"}, {"frequency_cm-1": 256, "symmetry": "Ag", "allowed_in": "Raman", "gruneisen_parameter": null, "slope_cm-1_per_GPa": null, "kinetic_energy_and_motion": "O 95%; turns TaO₆ groups"}, {"frequency_cm-1": 262, "symmetry": "Bu", "allowed_in": "infrared", "gruneisen_parameter": null, "slope_cm-1_per_GPa": null, "kinetic_energy_and_motion": "O 86%; bends TaO₆ groups"}, {"frequency_cm-1": 287, "symmetry": "Bu", "allowed_in": "infrared", "gruneisen_parameter": null, "slope_cm-1_per_GPa": null, "kinetic_energy_and_motion": "O 86%; bends TaO₆ groups"}, {"frequency_cm-1": 312, "symmetry": "Au", "allowed_in": "infrared", "gruneisen_parameter": null, "slope_cm-1_per_GPa": null, "kinetic_energy_and_motion": "O 94%; bends TaO₆ groups"}, {"frequency_cm-1": 318, "symmetry": "Au", "allowed_in": "infrared", "gruneisen_parameter": null, "slope_cm-1_per_GPa": null, "kinetic_energy_and_motion": "O 94%; bends TaO₆ groups"}, {"frequency_cm-1": 331, "symmetry": "Ag", "allowed_in": "Raman", "gruneisen_parameter": null, "slope_cm-1_per_GPa": null, "kinetic_energy_and_motion": "O 99%; bends TaO₆ groups"}, {"frequency_cm-1": 348, "symmetry": "Bu", "allowed_in": "infrared", "gruneisen_parameter": null, "slope_cm-1_per_GPa": null, "kinetic_energy_and_motion": "O 97%; bends TaO₆ groups"}, {"frequency_cm-1": 353, "symmetry": "Bg", "allowed_in": "Raman", "gruneisen_parameter": null, "slope_cm-1_per_GPa": null, "kinetic_energy_and_motion": "O 99%; bends TaO₆ groups"}, {"frequency_cm-1": 391, "symmetry": "Ag", "allowed_in": "Raman", "gruneisen_parameter": null, "slope_cm-1_per_GPa": null, "kinetic_energy_and_motion": "O 100%; bends TaO₆ groups"}, {"frequency_cm-1": 403, "symmetry": "Bg", "allowed_in": "Raman", "gruneisen_parameter": null, "slope_cm-1_per_GPa": null, "kinetic_energy_and_motion": "O 99%; bends TaO₆ groups"}, {"frequency_cm-1": 410, "symmetry": "Ag", "allowed_in": "Raman", "gruneisen_parameter": null, "slope_cm-1_per_GPa": null, "kinetic_energy_and_motion": "O 100%; bends TaO₆ groups"}, {"frequency_cm-1": 433, "symmetry": "Bg", "allowed_in": "Raman", "gruneisen_parameter": null, "slope_cm-1_per_GPa": null, "kinetic_energy_and_motion": "O 100%; bends TaO₆ groups"}, {"frequency_cm-1": 472, "symmetry": "Au", "allowed_in": "infrared", "gruneisen_parameter": null, "slope_cm-1_per_GPa": null, "kinetic_energy_and_motion": "O 98%; stretches Ta–O antisymmetrically"}, {"frequency_cm-1": 473, "symmetry": "Bu", "allowed_in": "infrared", "gruneisen_parameter": null, "slope_cm-1_per_GPa": null, "kinetic_energy_and_motion": "O 98%; stretches Ta–O antisymmetrically"}, {"frequency_cm-1": 481, "symmetry": "Au", "allowed_in": "infrared", "gruneisen_parameter": null, "slope_cm-1_per_GPa": null, "kinetic_energy_and_motion": "O 98%; stretches Ta–O antisymmetrically"}, {"frequency_cm-1": 487, "symmetry": "Bu", "allowed_in": "infrared", "gruneisen_parameter": null, "slope_cm-1_per_GPa": null, "kinetic_energy_and_motion": "O 98%; stretches Ta–O antisymmetrically"}, {"frequency_cm-1": 504, "symmetry": "Au", "allowed_in": "infrared", "gruneisen_parameter": null, "slope_cm-1_per_GPa": null, "kinetic_energy_and_motion": "O 98%; stretches Ta–O antisymmetrically"}, {"frequency_cm-1": 505, "symmetry": "Bu", "allowed_in": "infrared", "gruneisen_parameter": null, "slope_cm-1_per_GPa": null, "kinetic_energy_and_motion": "O 98%; stretches Ta–O antisymmetrically"}, {"frequency_cm-1": 520, "symmetry": "Ag", "allowed_in": "Raman", "gruneisen_parameter": null, "slope_cm-1_per_GPa": null, "kinetic_energy_and_motion": "O 100%; stretches Ta–O antisymmetrically"}, {"frequency_cm-1": 531, "symmetry": "Bg", "allowed_in": "Raman", "gruneisen_parameter": null, "slope_cm-1_per_GPa": null, "kinetic_energy_and_motion": "O 100%; stretches Ta–O antisymmetrically"}, {"frequency_cm-1": 544, "symmetry": "Ag", "allowed_in": "Raman", "gruneisen_parameter": null, "slope_cm-1_per_GPa": null, "kinetic_energy_and_motion": "O 100%; stretches Ta–O antisymmetrically"}, {"frequency_cm-1": 569, "symmetry": "Bg", "allowed_in": "Raman", "gruneisen_parameter": null, "slope_cm-1_per_GPa": null, "kinetic_energy_and_motion": "O 100%; stretches Ta–O antisymmetrically"}, {"frequency_cm-1": 702, "symmetry": "Bg", "allowed_in": "Raman", "gruneisen_parameter": null, "slope_cm-1_per_GPa": null, "kinetic_energy_and_motion": "O 100%; stretches Ta–O symmetrically"}, {"frequency_cm-1": 736, "symmetry": "Ag", "allowed_in": "Raman", "gruneisen_parameter": null, "slope_cm-1_per_GPa": null, "kinetic_energy_and_motion": "O 100%; stretches Ta–O symmetrically"}], "bulk_modulus_GPa": 106, "percent_change_of_axes_for_1_percent_of_volume": {"a": 0.28, "b": 0.29, "c": 0.42}}, "structure": {"cell": {"a": 5.89, "b": 6.157, "c": 10.216, "beta": 124.61}, "sites": [["Sr", "2a", 0, 0, 0], ["Sr", "4e", 0.2226, 0.0535, 0.7415], ["Ta", "2d", 0.5, 0, 0.5], ["O", "4e", 0.1799, 0.1772, 0.4523], ["O", "4e", 0.2586, 0.7359, 0.4293], ["O", "4e", 0.392, 0.0537, 0.2793]], "relaxed_in": "r²SCAN", "starting_structure": "a calculated one from the Alexandria database"}, "ground_state": {"method": "r²SCAN", "program": "dft", "energy_above_hull_meV_per_atom": 83, "magnetic_order": "ferromagnetic", "kind_of_order_is_decided_in_this_method": false}, "notes_on_the_results": {"notes": ["In frozen waves, with the same functional and other k-points, the mode nearest to the one at 160i cm⁻¹ lies at 142i, so that frequency is doubtful.", "In frozen waves, with the same functional and other k-points, the mode nearest to the one at 105i cm⁻¹ lies at 121i, so that frequency is doubtful.", "In frozen waves, with the same functional and other k-points, the mode nearest to the one at 100i cm⁻¹ lies at 85i, so that frequency is doubtful.", "If it's really a metal, free electrons largely hide the infrared lines.", "Unless it comes from the unevenness of this run's forces, an imaginary frequency means that in r²SCAN the crystal would distort along that vibration. Moving the atoms along the vibration at 160i cm⁻¹ would lower the space group to P2_1.", "No shift counts as a value, since the structure comes out unstable.", "In at least one of the cells the forces are far from proportional to the displacements, so these figures are rough.", "Its harmonic spectrum, by frozen waves, has a mode of 142i cm⁻¹ at Γ, so the crystal may distort at 0 K, and all of this is for the undistorted structure. r²SCAN can invent an imaginary mode in a magnetic metal: in our test it gave a stable ferromagnet (hcp Co) a large one, in two programs.", "The remaining notes are on the crystal's structure and ground state.", "The magnetic order is undecided, since the lowest states are too close to rank with confidence.", "The crystal's carriers and moments are those of holes in its anions' p bands. A functional without exact exchange spreads such holes too far, and so can a hybrid on the same symmetric structure. A real crystal would probably trap them, on single anions or in bonds between two, and not be a magnetic metal."]}, "run_times": {"this_property": ["r²SCAN relaxation in a fixed cell, 7 runs (20 atoms, 294 k-points, spin-polarised): from 37 s (1 step) to 77 s (4 steps) on 16 vCPUs (AMD EPYC), summing to 7.0 min.", "r²SCAN finite-difference Γ-point phonons with their ground state, 3 runs (20 atoms, 294 k-points, spin-polarised): 71 min to 3.7 h each on 16 vCPUs, summing to 6.9 h.", "Together these used 112 vCPU-hours."]}}